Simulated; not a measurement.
{"formula": "C13H14N2O3S", "space_group": "P-1", "property": "band gap under pressure", "method": {"name": "r²SCAN+rVV10, from cells of slightly less and more volume with the shape and atoms relaxed, at 0 K", "program": "dft", "known_error": "In our tests of r²SCAN on nine mostly stiff crystals without moments, the gap's dE/d ln V was on average 1.0 eV from the measured one and its dE/dP 7 meV per GPa, though a soft crystal's error per GPa can be many times that."}, "notes": ["Its molecules, chains or layers are only weakly bound to one another, so the modulus, and any slope per GPa, is rough.", "The remaining notes are on the crystal's structure and ground state.", "In a crystal of molecules, the gap in r²SCAN+rVV10 was typically 35 to 45% narrower than by G₀W₀ in our tests."], "structure": {"cell": {"a": 7.288, "b": 7.483, "c": 11.061, "alpha": 87.57, "beta": 86.33, "gamma": 88.66}, "sites": [["C", "2i", 0.0136, 0.1527, 0.1292], ["C", "2i", 0.0276, 0.9819, 0.1808], ["C", "2i", 0.0934, 0.7021, 0.4405], ["C", "2i", 0.0788, 0.2864, 0.6005], ["C", "2i", 0.1066, 0.3073, 0.7338], ["C", "2i", 0.1258, 0.1262, 0.7995], ["C", "2i", 0.1502, 0.7311, 0.5653], ["C", "2i", 0.1573, 0.7812, 0.9043], ["C", "2i", 0.2195, 0.5951, 0.2473], ["C", "2i", 0.2471, 0.2482, 0.5275], ["C", "2i", 0.294, 0.0615, 0.8379], ["C", "2i", 0.3106, 0.89, 0.8906], ["C", "2i", 0.392, 0.1335, 0.3507], ["H", "2i", 0.0318, 0.5471, 0.1277], ["H", "2i", 0.0447, 0.6915, 0.6342], ["H", "2i", 0.1336, 0.236, 0.1137], ["H", "2i", 0.161, 0.9309, 0.2055], ["H", "2i", 0.1741, 0.8732, 0.5764], ["H", "2i", 0.2307, 0.3834, 0.7434], ["H", "2i", 0.2737, 0.5866, 0.9975], ["H", "2i", 0.2775, 0.6564, 0.5805], ["H", "2i", 0.3695, 0.6603, 0.3877], ["H", "2i", 0.3491, 0.0967, 0.2633], ["H", "2i", 0.4131, 0.1465, 0.8262], ["H", "2i", 0.4418, 0.8389, 0.9199], ["H", "2i", 0.4638, 0.0217, 0.3947], ["H", "2i", 0.4795, 0.2493, 0.3385], ["O", "2i", 0.1657, 0.6092, 0.9485], ["O", "2i", 0.2243, 0.1769, 0.4205], ["O", "2i", 0.4006, 0.2741, 0.5622], ["N", "2i", 0.0489, 0.5901, 0.212], ["N", "2i", 0.2389, 0.6561, 0.3604], ["S", "2i", 0.4071, 0.5276, 0.1622]], "relaxed_in": "r²SCAN+rVV10", "starting_structure": "a measured one from the Crystallography Open Database"}, "values": {"gap_slope_with_pressure_meV_per_GPa": -144, "gap_slope_with_log_volume_eV": 1.88, "least_direct_gap_slope_with_log_volume_eV": 1.74, "hydrostatic_bulk_modulus_GPa": 13.0}, "ground_state": {"method": "r²SCAN+rVV10", "program": "dft", "energy_above_hull_meV_per_atom": 189, "band_gap_eV": 2.59, "magnetic_order": "none"}, "notes_on_the_results": {"notes": ["With 2% less and more volume (steps of 0.02 in ln V), and the shape and atoms relaxed, the pressure changes by +0.29 and −0.23 GPa, which is a bulk modulus of 13.0 GPa. Each 1% of volume changes a by 0.06%, b by 0.44% and c by 0.52%, and the angles too.", "The r²SCAN+rVV10 gap changes by −39 meV when squeezed and by +36 meV when stretched, so dE/d ln V is 1.88 eV and dE/dP is −144.0 meV per GPa.", "The least direct gap changes by −37 meV when squeezed and by +33 meV when stretched, so its dE/d ln V is 1.74 eV and its dE/dP is −133.6 meV per GPa.", "The remaining notes are on the crystal's structure and ground state.", "Its volume ends 6% smaller than in the measured structure from which it began. The calculation leaves out thermal and zero-point expansion."]}, "run_times": {"this_property": ["r²SCAN+rVV10 relaxation in a fixed cell, 11 runs (66 atoms, 72 k-points): from 15 s (1 step) to 4.9 min (11 steps) on 16 vCPUs, summing to 20 min.", "r²SCAN+rVV10 single point with band energies, 3 runs (66 atoms, 18 k-points, bands at 52 k-points): 10 to 70 s each on 16 vCPUs, summing to 91 s.", "Together these used 5.8 vCPU-hours."]}}